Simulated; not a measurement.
{"formula": "Mg6AuGa2", "space_group": "Immm", "property": "relaxed structure and formation energy", "method": {"name": "r²SCAN", "program": "dft", "known_error": "On alloys and other crystals with few anions or none in our tests, it missed measured formation enthalpies by 0.05 eV per atom and volumes by 1.5% on average. Its competing phases and elements may have used any of our builds. Put on one zero, their energies agreed within 0.13 meV per atom in nine of ten, but about one magnetic run in fifty ended in another state."}, "notes": ["A learned potential took the relaxation's first steps, and DFT finished it. No distortion of lower symmetry was looked for, except any that an order of spins or orbitals brings, so the crystal may be unstable against one.", "The values with spin–orbit coupling rest on a further run, with no atom moved. All the others leave it out.", "The hull is built from a list of measured and predicted phases of these elements, in the same method. Most of those were relaxed by a learned potential and then loosely by DFT, which in a few left the potential's cell as it was.", "In our tests the cohesive energies of 22 transition metals missed by 0.4 eV per atom on average, and a compound carries its elements' errors in proportion.", "The states at the Fermi level are averaged over about 0.1 eV.", "A label such as Mg1 counts that element's sites, in the structure's order.", "The formation energy is relative to hcp Mg, fcc Au and α-Ga."], "caution": "Some of these results are doubtful; see the notes after them.", "structure": {"cell": {"a": 4.577, "b": 6.429, "c": 13.561}, "sites": [["Mg", "4g", 0, 0.2456, 0], ["Mg", "8l", 0, 0.2489, 0.3341], ["Au", "2b", 0, 0.5, 0.5], ["Ga", "4j", 0.5, 0, 0.3336]], "relaxed_in": "r²SCAN", "before_relaxation": {"source": "a calculated one from the Alexandria database", "space_group": "Immm", "cell": {"a": 4.58, "b": 6.505, "c": 13.702}, "sites": [["Mg", "4g", 0, 0.2476, 0], ["Mg", "8l", 0, 0.2499, 0.3343], ["Au", "2b", 0, 0.5, 0.5], ["Ga", "4j", 0.5, 0, 0.3333]]}}, "values": {"formation_energy_eV_per_atom": -0.214, "energy_above_hull_meV_per_atom": 69, "cohesive_energy_eV_per_atom": 2.37, "band_gap_eV": 0.0, "states_at_fermi_level_per_eV_per_atom": 0.41, "unenhanced_sommerfeld_coefficient_mJ_per_K2_per_mol_of_atoms": 0.97, "density_g_per_cm3": 4.01, "volume_Å3_per_atom": 22.17, "magnetic_order": "none", "formation_energy_with_spin_orbit_eV_per_atom": -0.222, "band_gap_with_spin_orbit_eV": 0.0, "states_at_fermi_level_with_spin_orbit_per_eV_per_atom": 0.4, "dimensions_of_bonding": 3, "is_polar": false, "nearest_neighbours_Å": {"Mg–Au": 2.77, "Mg–Ga": 2.79}, "neighbours": {"Mg1": "2 Au at 2.78 Å, 2 Ga at 2.79 Å and 6 Mg (1 at 3.16, 4 at 3.21 and 1 at 3.27 Å)", "Mg2": "1 Au at 2.77 Å, 3 Ga at 2.79 Å and 6 Mg (1 at 3.20, 2 at 3.21 and 3 at 3.23 Å)", "Au": "8 Mg (4 at 2.77 and 4 at 2.78 Å) [cube]", "Ga": "8 Mg at 2.79 Å [cube]"}, "lowest_mixture_of_other_formulas": [{"formula": "Mg3Au", "space_group": "P6_3cm", "share_of_atoms": 0.444, "formation_energy_eV_per_atom": -0.434, "structure_is_from": "the Materials Project"}, {"formula": "Mg2Ga", "space_group": "P-62c", "share_of_atoms": 0.333, "formation_energy_eV_per_atom": -0.154, "structure_is_from": "the Materials Project"}, {"formula": "MgGa", "space_group": "Cmcm", "share_of_atoms": 0.222, "formation_energy_eV_per_atom": -0.173, "structure_is_by_analogy": true}], "energy_above_that_mixture_meV_per_atom": 69}, "notes_on_the_results": {"notes": ["Another structure of this formula, one from Alexandria in space group P-62m, lies 62 meV per atom below the crystal. That structure has a formation energy of −0.276 eV per atom and 19.7 Å³ per atom, and is listed with 9 atoms in its primitive cell. On its own mesh of k-points, that structure's gap is zero in r²SCAN.", "No moments survive from a start with parallel spins."]}, "run_times": {"relaxation_and_ground_state": ["The learned potential PET-MAD, first guess at the structure, which DFT may not use (9 atoms): 10 s on 4 vCPUs (AMD EPYC).", "r²SCAN single point, 4 runs (9 atoms): from 18 s (160 k-points, light settings) to 30 s (480 k-points) on 4 vCPUs (Intel Xeon), summing to 89 s.", "r²SCAN relaxation, 2 runs (9 atoms, 5 steps): 12 s (192 k-points) and 30 s (480 k-points) on 16 vCPUs (Intel Xeon).", "r²SCAN single point with band energies (9 atoms, 240 k-points, bands at 193 k-points): 11 s on 16 vCPUs (Intel Xeon).", "r²SCAN single point with density of states (9 atoms, 135 k-points, 1,080-point k-mesh for the density of states): 16 s on 16 vCPUs (Intel Xeon).", "r²SCAN+SOC single point with density of states (9 atoms, 135 k-points, 1,080-point k-mesh for the density of states): 31 s on 16 vCPUs (Intel Xeon).", "Together these used 33 vCPU-minutes."]}}